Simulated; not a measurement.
{"fragment": "cyclo[C(CH3)(NCH3)N(CH3)Si]", "formula": "SiC4H9N2", "face": "Ir(111)", "about": "Part of a network of reactions for the thermal atomic layer deposition of Ir on itself. The slab was cut from the crystal at rev-vdW-DF2's lattice (a = 3.859 Å), and is 11.1 Å thick, with its lowest 67% of atoms held. In rev-vdW-DF2's tests of this slab with Cl, CO and an adatom, a finer k-mesh than the energies' moved an energy of adsorption by up to 0.02 eV (1.0%), a wider cell (where the site was the same) by 0.05 eV (2.3%), and more held layers by 0.06 eV (2.9%), where the percentages are of those energies' mean size.", "method": "Plane-wave PAW DFT. rev-vdW-DF2 made the structures and vibrations, from starts that learned potentials proposed, and r²SCAN+rVV10, optB88-vdW and RPBE are single points on those structures. optB88-vdW is close kin to rev-vdW-DF2, so their agreement shows little, and RPBE has no dispersion, so it binds large fragments too weakly. A star marks what is adsorbed. Each fragment is alone in its cell on a clean face, where a film that grows is crowded and rough. Energies are electronic, with no zero-point energy unless they say so. The slab is Ir96, with its lowest 64 atoms held, in a cell of 1.03 nm² by 30 Å, with a dipole correction. Its k-mesh is 2×2 shifted for structures and 3×3 shifted for energies, which are extrapolated from a Gaussian smearing of 0.2 eV. Each energy had a search for lower electronic states. rev-vdW-DF2's also tested for a magnet, and the other methods have spin only where it found one. Free molecules and solids were relaxed in rev-vdW-DF2 too, in cells and meshes of their own, and each method has one cutoff for them and the slab. Atoms count as bonded within 1.22 times the sum of their covalent radii plus 0.1 Å, and hollows of different stacking aren't told apart. Wavenumbers are with the slab held still, so by the reduced mass the stretch of a bond to one of its atoms is too low, by up to about half where that atom is much the lighter.", "search": "The learned potential PET-MAD relaxed 112 starts, which were made by docking it at random sites. It then tried 96 changes to the lowest. Another learned potential relaxed 144 more starts. DFT relaxed 3 of the proposed structures.", "known_errors": ["Against 9 binding energies of H, O and small molecules on Ru, Rh and Ir, derived from measurements, the mean absolute error was 0.33 eV (29% of the mean size) in rev-vdW-DF2, 0.49 (43%) in r²SCAN+rVV10, 0.33 (29%) in optB88-vdW and 0.29 (25%) in RPBE. In rev-vdW-DF2, all of them were too strong. RPBE's error is mostly that of NH₃ and two alkanes, which it binds too weakly or not at all. In rev-vdW-DF2, 7 differences between them of over 0.2 eV (0.61 on average) were 25% off, and 100% had the right sign. So rev-vdW-DF2 missed our pass mark (0.2 eV and 25%, with differences under 50% off and 85% right in sign). Trends between faces are barely tested. No measured case had a halogen, a precursor or a large ligand, or was on Mo or a compound.", "A random 75 early fragments were searched again, about three times as hard and from another seed. In rev-vdW-DF2 that found a state over 0.1 eV lower (3% of a mean formation energy) in 6 of them, by at most 0.8 eV. The larger ones among them had had about 50 to 65 starts on PET-MAD, where later ones have 112."], "first_starts_that_became_something_else_on_PET-MAD": {"SiN(C(CH3)(NCH3))(CH3)*": 48, "[CH3][N]1[Si]2[N]([CH3])[C]12[CH3]*": 29, "Me-amd* + Si*": 3, "SiC(CH3)(NCH3)* + CH3N*": 1, "others": 1}, "formation_energy_eV": {"reaction": "4 CH4(g) + 2 NH3(g) + SiH4(g) → cyclo[C(CH3)(NCH3)N(CH3)Si]* + 8.5 H2(g)", "rev-vdW-DF2": 1.58, "r²SCAN+rVV10": 1.73, "optB88-vdW": 1.7, "RPBE": 4.35, "range": "2.77 eV, 118% of their mean size (0.15 eV without RPBE)", "signs": "agree"}, "in_rev-vdW-DF2": {"bonded": "N to 2 Ir; C to 1 Ir; Si to 3 Ir", "bonds_to_the_slab_Å": {"N5–Ir(s)": [2.13, 2.14], "C6–Ir(s)": [2.17], "Si11–Ir(s)": [2.29, 2.31, 2.42]}, "own_bonds_Å": {"C1–N5": 1.47, "N5–C6": 1.5, "C6–C7": 1.53, "C6–Si11": 2.41, "C6–N12": 1.47, "Si11–N12": 1.71, "N12–C13": 1.45}, "bader_charge_e": 0.81, "bader_charges_e": {"C1": 0.3, "N5": -0.88, "C6": 0.46, "C7": 0.01, "Si11": 1.83, "N12": -1.43, "C13": 0.36}, "work_function_eV": {"clean": 5.75, "with_it": 4.25}, "d_band_centre_of_the_bonded_atoms_when_clean_eV": -2.13, "largest_move_of_a_slab_atom_Å": 0.16, "wavenumbers_cm-1": "81 128 139 153 165 196 231 246 263 265 282 301 327 348 370 480 525 621 711 759 821 1001 1020 1049 1058 1074 1093 1116 1147 1219 1338 1369 1398 1402 1413 1416 1429 1437 1461 2892 2913 2919 2962 2972 2975 2997 3011 3013", "poses_and_their_eV_above_it_on_the_structures_mesh": [["N to 2 Ir; C to 1 Ir; Si to 3 Ir", 0.0], ["N to 2 Ir; C to 1 Ir; Si to 3 Ir", 0.12]], "structure_Å": "C1 0.00 0.00 2.84; H2 -0.52 0.73 3.48; H3 0.90 0.48 2.41; H4 0.32 -0.87 3.43; N5 -0.89 -0.44 1.75; C6 -2.21 -1.00 2.16; C7 -3.07 0.01 2.92; H8 -4.10 -0.38 3.01; H9 -2.68 0.19 3.93; H10 -3.11 0.98 2.40; Si11 -2.66 -3.32 1.70; N12 -2.14 -2.25 2.93; C13 -2.08 -2.34 4.38; H14 -1.96 -3.40 4.66; H15 -1.21 -1.79 4.78; H16 -2.99 -1.96 4.87; Ir(s) -0.03 -1.53 0.12; Ir(s) -1.35 0.80 0.08; Ir(s) -2.81 -1.48 0.13; Ir(s) -4.19 -3.96 0.09; Ir(s) -1.27 -4.00 0.02"}, "run_times": ["a search for a fragment's poses with the learned potential PET-MAD (112 atoms): 1,389 s on 16 vCPUs (Intel Xeon).", "relaxations with a learned potential, and not DFT (112 atoms): 31 s on one shared H100.", "rev-vdW-DF2 relaxation of a slab, 4 runs (96 to 112 atoms): 58 to 385 s each on 16 vCPUs (AMD EPYC, Intel Xeon).", "rev-vdW-DF2 single point on a slab, with a search for lower electronic states, 3 runs (96 to 112 atoms): 37 to 1,384 s each on 16 vCPUs (AMD EPYC, Intel Xeon).", "r²SCAN+rVV10 single point on a slab, with a search for lower electronic states, 2 runs (96 to 112 atoms): 276 to 403 s each on 16 vCPUs (AMD EPYC, Intel Xeon).", "optB88-vdW single point on a slab, with a search for lower electronic states, 2 runs (96 to 112 atoms): 70 to 207 s each on 16 vCPUs (AMD EPYC, Intel Xeon).", "RPBE single point on a slab, with a search for lower electronic states, 2 runs (96 to 112 atoms): 52 to 277 s each on 16 vCPUs (AMD EPYC, Intel Xeon).", "rev-vdW-DF2 force constants of an adsorbate by finite differences in the DFT code, 3 runs (112 atoms): 903 to 3,347 s each on 16 vCPUs (AMD EPYC, Intel Xeon)."]}